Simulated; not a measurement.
{"formula": "K2CaYbP2", "space_group": "P-4m2", "property": "effective masses", "method": {"name": "r²SCAN+rVV10 without spin–orbit coupling or phonons, as the bare bands' conductivity masses, averaged over each edge's carriers at 300 K", "program": "The DFT code and BoltzTraP2 26.3.1"}, "notes": ["A carrier's mass is the harmonic mean over directions.", "The distance to the next band is the least at one k-point, among the states within 0.1 eV of the edge.", "Spin–orbit coupling on its heavy atoms can change the masses markedly.", "Values are capped at 50 mₑ. A heavier mass is only rough, and the interpolation's noise can make it far too light.", "Coordinates of k are in the reciprocal axes of the conventional cell.", "The remaining notes are on the crystal's structure and ground state.", "r²SCAN binds trivalent Yb too weakly, by about 0.6 eV for each Yb atom beyond its usual error, and divalent YbCl₂ by 0.4, in our tests against measurement.", "r²SCAN puts ytterbium's filled 4f states too high, so the real gap may be much wider than r²SCAN's.", "The ground state's two gaps alone don't show whether spin–orbit coupling has inverted the bands.", "With spin–orbit coupling a gap in r²SCAN+rVV10 is usually too narrow, unless the bands are inverted, so it needn't be nearer the real one than the gap without."], "caution": "Some of these results are doubtful; see the notes after them.", "structure": {"cell": {"a": 4.95, "c": 7.466}, "sites": [["K", "2g", 0, 0.5, 0.3797], ["Ca", "1a", 0, 0, 0], ["Yb", "1b", 0.5, 0.5, 0], ["P", "2g", 0, 0.5, 0.8122]], "relaxed_in": "r²SCAN+rVV10", "starting_structure": "a calculated one from the Open Quantum Materials Database"}, "values": {"electron_mass_mₑ": 0.64, "electron_masses_by_direction_mₑ": {"in the ab plane": 0.68, "along c": 0.58}, "electron_density_of_states_mass_mₑ": 0.99, "effective_density_of_conduction_states_at_300_K_per_cm3": 2.5e+19, "conduction_bottom_at": "Γ", "distance_to_the_next_conduction_band_eV": 0.0, "hole_mass_mₑ": "over 50", "hole_masses_by_direction_mₑ": {"in the ab plane": "over 50", "along c": "over 50"}, "hole_density_of_states_mass_mₑ": "over 50", "valence_top_at": "near k = (0.31, 0.31, 0.03)", "distance_to_the_next_valence_band_eV": 0.0}, "ground_state": {"method": "r²SCAN+rVV10", "program": "dft", "energy_above_hull_meV_per_atom": 38, "magnetic_order": "none"}, "notes_on_the_results": {"notes": ["Holes, whose edge lies at a point near k = (0.31, 0.31, 0.03): 120 mₑ in the ab plane and 450 along c, with a harmonic mean of 160. Their density-of-states mass, with all bands and valleys, is 73 mₑ. At the edge's own wavevector, the next band lies 0.03 eV lower. Among the states within 0.1 eV of the edge, that vertical distance falls to zero.", "HSE06 puts the valence top at R, so the holes' masses may differ from these.", "With spin–orbit coupling the conduction bottom is at M, so the electrons' masses may differ from these.", "The gap of these bands, 0.31 eV, is well under HSE06's, 1.57, so their edges may be other states than the real ones, or have other shapes.", "r²SCAN+rVV10 puts ytterbium's filled 4f states too high, so the holes here may be theirs where a real crystal's aren't."], "on_the_method": {"known_error": "We have no test on bands as narrow as its holes', whose masses depend strongly on the functional, and whose real carriers often hop as small polarons."}}, "run_times": {"this_property": ["r²SCAN+rVV10 single point with band energies, 4 runs (6 atoms, 150 k-points): from 7 s (bands at 40 k-points) to 23 s (bands at 30 k-points) on 4 vCPUs, summing to 55 s.", "r²SCAN+rVV10 single point with band energies, 3 runs (6 atoms, 150 k-points): from 6 s to 7 s (both of those: bands at 320 k-points) on 16 vCPUs, summing to 20 s.", "BoltzTraP2, band interpolation and Boltzmann transport (6 atoms, 9 bands, 283 irreducible k-points): 12 s on 4 vCPUs (Intel Xeon).", "Together these used 9.8 vCPU-minutes."]}}